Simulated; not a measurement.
{"material": "amorphous SiO₂/largely crystalline HfO₂ with an oxide layer of 50% Al and 50% Y", "family": "dipole layers between amorphous silica and largely crystalline hafnia", "design": {"dopant": "Y", "codopant": "Al", "share": 50}, "added_cations_1e14_per_cm2": {"Al": 3.63, "Y": 3.63}, "method": "Learned potentials made this structure. NEP89 quenched the two films, and PET-MAD relaxed them, and then, with every mass set to 25 u, melted the middle of the stack at 5000 K, held it at 3200 K for 4.5 ps, cooled it to 1400 K in 9 ps and then to 100 K, and relaxed it. r²SCAN at 500 eV (PAW, Γ point, dipole correction) then relaxed it for up to 12 steps, towards 0.12 eV/Å. Atoms tagged 0 stayed where the potentials put them, and those tagged 2 moved as one body. The undoped stacks' and crystalline oxides' values were calculated beforehand in the DFT code, with the same PAW files. A threshold shift is the vacuum step of a blank, which is the same stack with a layer of HfO₂, less this stack's.", "check_against_measurements": "This method missed its check: for six elements, differences between mean shifts were 0.32 V off, where 0.25 was allowed and predicting no change gives 0.44. That supports a large change's direction, and not its size. The other quantities are unchecked. Measured with Al alone, in other stacks: +40 mV for each 10¹⁴/cm² (Suarez-Segovia et al., IEEE Electron Device Letters), and +0.12 V for 0.56 nm of its oxide (Zheng et al., IEEE Transactions on Electron Devices, 2022). Measured with Y alone, in other stacks: −0.14 V for 0.1 nm of its oxide, and −0.22 V for 0.7 nm (Zheng et al., IEEE Transactions on Electron Devices, 2022).", "limits": "There is no silicon channel, gate metal or fixed charge, and the layer was put at the interface by hand. The potentials have no explicit long-range electrostatics. PET-MAD's energies favour large dipoles more than r²SCAN's do, so it probably exaggerates differences between layers. The slab's free faces can set its gap. The melt's height is fixed by an assumed volume for each oxide, which the added thickness mostly repeats.", "note": "This is one small glass. Its step scatters from glass to glass by 0.6 to 1.2 V, depending on the layer, so only the mean of many is a prediction. A state's shares are as the DFT code divides it among the atoms, and another division would give other shares.", "zero_of_the_shifts": "The blank only adds HfO₂ to HfO₂, which should shift nothing, yet its vacuum step lies 0.26 ± 0.05 V from that of the stack with no layer, for an unknown cause. So the zero of these shifts is unsure by about that much, and those from the blank were mostly more negative than the measured ones. This layer's mean shift is negative from the blank and positive from the stack with no layer, so the calculation doesn't show which way it moves a threshold.", "threshold_shift_of_all_cells_V": {"mean": -0.181, "standard_error": 0.07, "cells": 128, "mean_from_the_stack_with_no_layer": 0.084}, "r2SCAN": {"vacuum_step_hafnia_less_silica_eV": -1.441, "slab_gap_eV": 4.299, "highest_filled_state_shares": {"Si": 0.0, "O": 0.95, "Hf": 0.04, "Y": 0.0, "Al": 0.0}, "lowest_empty_state_shares": {"Si": 0.01, "O": 0.47, "Hf": 0.47, "Y": 0.04, "Al": 0.01}, "threshold_shift_V": -0.342, "largest_force_left_eV_per_angstrom": 0.115, "dopants": {"Al": {"effective_coordination_number": 4.05, "oxygen_bond_angstrom": 1.774, "share_of_its_oxygens_on_Si": 0.47, "share_of_its_oxygens_on_Hf": 0.53}, "Y": {"effective_coordination_number": 5.15, "oxygen_bond_angstrom": 2.255, "share_of_its_oxygens_on_Si": 0.3, "share_of_its_oxygens_on_Hf": 0.65}}, "Si_O_Si_bridges": 42, "oxygens_on_one_Si": 12, "O_O_bonds": 0}, "structure_from_the_learned_potentials": {"cell_angstrom": [10.5, 10.5, 29.0], "elements": "Si Si Si O O Si O Si O O O O O Si O Si O Si O O O Si O O Si O O O O O Si Si Si O Si Si O Si O O O O Si O Si O O O O O Si Si O O O Si Si O O O Si O O Si O O O O O O O O O O Hf O Hf Hf Hf O O Hf O O O O O O Hf Hf O Hf Hf O O Hf Hf O O Hf Hf Hf O O O Hf O Hf O Hf Hf O O O O O Hf O O Hf O O O O O O O O O O Hf O O O O O Hf O O Hf O O O Hf Y O O O O O O O Al Al O Al Y Al Y O Y O O O", "tags": "01111111100001010101110111110010001100111110011111000000000100001001011121112222112112211221212212122121211122121112112211112121121122212122222111111111111111111111", "positions_angstrom": [[6.223, 4.49, 6.613], [6.201, 4.353, 9.656], [8.294, 2.658, 10.781], [4.083, 3.154, 12.254], [9.35, 6.222, 14.734], [1.077, 5.657, 11.019], [0.93, 4.908, 9.581], [7.995, 5.578, 15.398], [10.199, 3.694, 14.71], [4.187, 0.811, 5.963], [7.568, 8.087, 6.064], [6.368, 3.982, 8.141], [7.666, 4.291, 5.865], [5.113, 7.283, 12.341], [9.73, 7.758, 7.546], [4.723, 1.554, 12.102], [4.166, 2.169, 8.157], [5.958, 7.386, 16.677], [9.373, 4.705, 7.8], [8.556, 2.715, 12.323], [3.858, 0.315, 12.657], [3.059, 9.446, 12.458], [4.89, 8.663, 6.418], [7.213, 6.973, 15.75], [7.541, 8.829, 12.009], [7.084, 5.667, 9.827], [7.936, 7.704, 10.888], [6.816, 9.908, 10.956], [3.679, 10.112, 8.256], [10.27, 10.38, 7.273], [7.391, 10.498, 9.514], [9.988, 9.17, 8.287], [6.169, 7.696, 6.873], [6.127, 0.39, 8.438], [6.713, 7.208, 9.938], [4.011, 4.644, 11.537], [9.416, 6.224, 5.516], [9.2, 7.764, 6.011], [9.459, 3.441, 10.015], [2.579, 5.284, 11.537], [3.816, 8.059, 12.917], [0.175, 9.687, 11.412], [1.163, 8.823, 10.508], [8.571, 9.499, 8.964], [10.389, 3.931, 8.812], [5.28, 7.359, 10.735], [8.224, 1.291, 9.945], [6.771, 3.252, 10.657], [0.992, 7.239, 10.792], [8.634, 9.366, 13.007], [9.216, 4.729, 6.17], [3.746, 9.859, 6.636], [6.428, 7.874, 8.497], [5.076, 3.48, 6.008], [2.205, 9.547, 6.096], [0.645, 10.102, 5.94], [0.906, 2.618, 6.27], [0.977, 9.071, 8.907], [0.717, 1.18, 5.468], [4.654, 4.598, 10.079], [3.995, 2.358, 6.537], [5.842, 6.102, 6.575], [2.51, 2.918, 6.144], [4.596, 0.791, 8.919], [4.686, 1.231, 10.495], [0.59, 2.769, 7.89], [10.373, 3.712, 5.594], [2.683, 9.252, 10.91], [10.183, 8.895, 5.245], [6.392, 8.065, 12.95], [5.832, 1.72, 13.277], [4.894, 5.619, 12.615], [9.725, 4.592, 21.933], [5.844, 6.177, 17.83], [2.717, 9.933, 19.588], [1.211, 1.135, 16.152], [0.976, 0.457, 22.226], [6.225, 8.365, 23.323], [2.721, 3.119, 23.325], [6.225, 9.839, 21.934], [4.471, 0.469, 20.144], [2.112, 9.958, 15.546], [6.224, 1.867, 21.74], [9.482, 8.536, 18.076], [3.134, 5.897, 17.833], [4.473, 1.822, 23.698], [0.975, 1.827, 23.698], [9.478, 0.751, 17.883], [5.862, 1.806, 19.48], [9.724, 3.121, 23.326], [2.726, 9.842, 21.94], [9.809, 1.661, 19.608], [6.222, 3.117, 23.325], [4.173, 2.625, 18.632], [0.975, 7.075, 23.699], [9.728, 8.37, 23.327], [7.872, 9.827, 18.32], [2.725, 1.869, 21.74], [4.135, 8.329, 19.572], [4.474, 0.455, 22.225], [4.472, 5.704, 22.219], [9.576, 0.595, 15.829], [6.228, 7.115, 21.736], [4.547, 5.817, 20.111], [7.97, 1.822, 23.696], [3.041, 6.513, 15.959], [5.053, 2.715, 16.186], [9.896, 7.145, 19.5], [7.976, 7.072, 23.692], [0.974, 5.708, 22.222], [5.982, 7.41, 19.609], [0.971, 4.269, 23.752], [8.181, 5.855, 19.745], [1.433, 8.334, 19.504], [1.391, 5.765, 15.076], [4.473, 4.263, 23.746], [3.24, 1.809, 16.919], [10.489, 9.453, 15.037], [9.731, 1.871, 21.742], [2.725, 8.368, 23.325], [3.865, 0.464, 15.449], [6.52, 3.671, 18.712], [7.306, 4.616, 14.35], [7.968, 9.926, 16.185], [7.973, 4.265, 23.748], [9.567, 3.446, 18.748], [9.727, 9.842, 21.938], [8.12, 1.903, 15.222], [10.129, 1.074, 13.812], [6.224, 4.589, 21.933], [2.716, 6.741, 19.646], [7.961, 0.848, 20.001], [4.476, 7.07, 23.692], [2.723, 7.119, 21.738], [9.735, 7.121, 21.739], [4.64, 7.789, 15.858], [7.973, 5.704, 22.221], [6.302, 8.542, 17.76], [2.721, 4.591, 21.937], [7.974, 0.454, 22.225], [4.477, 9.512, 23.75], [7.973, 9.514, 23.751], [0.977, 9.517, 23.755], [4.703, 4.366, 17.648], [10.187, 7.663, 16.226], [1.002, 0.632, 20.063], [10.478, 6.15, 17.802], [1.82, 9.586, 13.499], [8.347, 4.834, 16.809], [2.398, 3.581, 16.952], [7.66, 8.513, 19.88], [4.502, 5.12, 15.709], [0.12, 5.219, 13.959], [8.085, 4.512, 18.549], [6.345, 0.768, 17.883], [9.143, 2.533, 13.884], [0.327, 4.205, 16.867], [10.323, 9.953, 13.125], [5.42, 3.787, 14.208], [0.959, 5.857, 20.153], [6.219, 0.747, 15.577], [0.147, 5.24, 12.252], [1.899, 8.158, 16.359], [2.821, 0.005, 17.766]]}, "structure_after_r2SCAN": {"cell_angstrom": [10.5, 10.5, 29.0], "elements": "Si Si Si O O Si O Si O O O O O Si O Si O Si O O O Si O O Si O O O O O Si Si Si O Si Si O Si O O O O Si O Si O O O O O Si Si O O O Si Si O O O Si O O Si O O O O O O O O O O Hf O Hf Hf Hf O O Hf O O O O O O Hf Hf O Hf Hf O O Hf Hf O O Hf Hf Hf O O O Hf O Hf O Hf Hf O O O O O Hf O O Hf O O O O O O O O O O Hf O O O O O Hf O O Hf O O O Hf Y O O O O O O O Al Al O Al Y Al Y O Y O O O", "tags": "01111111100001010101110111110010001100111110011111000000000100001001011121112222112112211221212212122121211122121112112211112121121122212122222111111111111111111111", "positions_angstrom": [[6.223, 4.49, 6.613], [6.226, 4.337, 9.666], [8.325, 2.611, 10.741], [4.103, 3.129, 12.255], [9.282, 5.968, 14.653], [1.094, 5.605, 10.99], [0.972, 4.888, 9.538], [7.952, 5.276, 15.31], [10.163, 3.467, 14.627], [4.187, 0.811, 5.963], [7.568, 8.087, 6.064], [6.368, 3.982, 8.141], [7.666, 4.291, 5.865], [5.116, 7.28, 12.339], [9.73, 7.758, 7.546], [4.632, 1.492, 12.087], [4.166, 2.169, 8.157], [5.874, 7.048, 16.579], [9.373, 4.705, 7.8], [8.604, 2.446, 12.269], [3.585, 0.393, 12.621], [2.994, 9.409, 12.452], [4.89, 8.663, 6.418], [7.095, 6.626, 15.628], [7.548, 8.824, 11.985], [7.091, 5.661, 9.823], [7.927, 7.707, 10.862], [6.866, 9.956, 10.961], [3.679, 10.112, 8.256], [10.27, 10.38, 7.273], [7.4, 10.509, 9.486], [9.988, 9.17, 8.287], [6.169, 7.696, 6.873], [6.127, 0.39, 8.438], [6.705, 7.195, 9.928], [4.036, 4.636, 11.559], [9.416, 6.224, 5.516], [9.2, 7.764, 6.011], [9.484, 3.464, 10.042], [2.584, 5.233, 11.544], [3.84, 8.084, 12.919], [0.171, 9.62, 11.387], [1.168, 8.765, 10.488], [8.571, 9.499, 8.964], [10.389, 3.931, 8.812], [5.277, 7.352, 10.73], [8.24, 1.33, 9.784], [6.817, 3.251, 10.674], [1.0, 7.185, 10.773], [8.654, 9.274, 13.004], [9.216, 4.729, 6.17], [3.746, 9.859, 6.636], [6.428, 7.874, 8.497], [5.076, 3.48, 6.008], [2.205, 9.547, 6.096], [0.645, 10.102, 5.94], [0.906, 2.618, 6.27], [0.977, 9.071, 8.907], [0.717, 1.18, 5.468], [4.682, 4.574, 10.103], [3.995, 2.358, 6.537], [5.842, 6.102, 6.575], [2.51, 2.918, 6.144], [4.596, 0.791, 8.919], [4.663, 1.184, 10.493], [0.59, 2.769, 7.89], [10.373, 3.712, 5.594], [2.687, 9.177, 10.894], [10.183, 8.895, 5.245], [6.391, 8.079, 12.93], [5.756, 1.514, 13.25], [4.896, 5.621, 12.631], [9.626, 4.154, 21.823], [5.778, 5.836, 17.737], [2.628, 9.548, 19.481], [1.122, 0.913, 16.196], [0.877, 0.019, 22.116], [6.126, 7.927, 23.213], [2.622, 2.68, 23.215], [6.126, 9.401, 21.824], [4.376, 0.077, 20.036], [2.016, 9.707, 15.576], [6.125, 1.428, 21.63], [9.339, 8.083, 17.956], [3.054, 5.614, 17.722], [4.374, 1.384, 23.588], [0.876, 1.389, 23.588], [9.41, 0.283, 17.836], [5.776, 1.434, 19.4], [9.626, 2.682, 23.215], [2.627, 9.404, 21.829], [9.72, 1.262, 19.509], [6.123, 2.679, 23.215], [4.089, 2.292, 18.599], [0.876, 6.637, 23.589], [9.629, 7.932, 23.217], [7.774, 9.429, 18.234], [2.626, 1.431, 21.63], [4.032, 7.937, 19.507], [4.376, 0.017, 22.115], [4.373, 5.265, 22.108], [9.464, 0.278, 15.794], [6.129, 6.677, 21.626], [4.441, 5.379, 19.966], [7.872, 1.384, 23.586], [2.995, 6.222, 15.856], [5.001, 2.422, 16.149], [9.792, 6.72, 19.387], [7.877, 6.634, 23.582], [0.875, 5.27, 22.112], [5.87, 7.031, 19.513], [0.872, 3.831, 23.642], [8.126, 5.42, 19.644], [1.33, 7.945, 19.39], [1.326, 5.537, 14.98], [4.374, 3.825, 23.636], [3.204, 1.516, 16.875], [10.446, 9.179, 15.046], [9.632, 1.433, 21.631], [2.626, 7.929, 23.215], [3.783, 0.179, 15.387], [6.45, 3.293, 18.633], [7.324, 4.284, 14.247], [7.838, 9.626, 16.099], [7.874, 3.826, 23.637], [9.48, 3.022, 18.601], [9.628, 9.404, 21.828], [8.061, 1.634, 15.185], [10.14, 0.865, 13.858], [6.125, 4.151, 21.823], [2.593, 6.357, 19.544], [7.875, 0.442, 19.909], [4.377, 6.632, 23.582], [2.624, 6.681, 21.628], [9.636, 6.683, 21.629], [4.577, 7.486, 15.748], [7.874, 5.266, 22.11], [6.186, 8.195, 17.677], [2.623, 4.153, 21.826], [7.876, 0.015, 22.115], [4.378, 9.074, 23.64], [7.874, 9.076, 23.641], [0.878, 9.079, 23.645], [4.592, 4.066, 17.632], [10.233, 7.298, 16.149], [0.906, 0.222, 19.962], [10.458, 5.752, 17.711], [1.742, 9.403, 13.487], [8.288, 4.526, 16.717], [2.41, 3.312, 16.877], [7.553, 8.109, 19.792], [4.457, 4.83, 15.671], [0.056, 4.991, 13.87], [8.011, 4.109, 18.424], [6.241, 0.406, 17.81], [9.096, 2.282, 13.864], [0.301, 3.817, 16.777], [10.353, 9.791, 13.11], [5.397, 3.554, 14.208], [0.869, 5.434, 20.055], [6.132, 0.459, 15.513], [0.132, 5.145, 12.178], [1.882, 7.864, 16.308], [2.748, -0.337, 17.672]]}, "run_times": ["melt and quench of 2 cells with the learned potential PET-MAD, 64 runs (164 atoms): 1,967 to 5,320 s each on 4 vCPUs (AMD EPYC, Intel Xeon).", "r²SCAN relaxation, 128 runs (164 atoms): 101 to 835 s each on 16 vCPUs (AMD EPYC, Intel Xeon).", "HSE06 single point, 4 runs (164 atoms): 487 to 615 s each on 16 vCPUs (AMD EPYC)."]}